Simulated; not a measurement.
{"material": "amorphous SiO₂/largely crystalline HfO₂ with an oxide layer of 50% Po and 50% Y, at 3.6×10¹⁴ cations/cm²", "family": "thinner and thicker dipole layers between amorphous silica and largely crystalline hafnia", "design": {"dopant": "Y", "codopant": "Po", "share": 50, "cations": 4}, "added_cations_1e14_per_cm2": {"Po": 1.81, "Y": 1.81}, "method": "Learned potentials made this structure. NEP89 quenched the two films, and PET-MAD relaxed them, and then, with every mass set to 25 u, melted the middle of the stack at 5000 K, held it at 3200 K for 4.5 ps, cooled it to 1400 K in 9 ps and then to 100 K, and relaxed it. r²SCAN at 500 eV (PAW, Γ point, dipole correction) then relaxed it for up to 12 steps, towards 0.12 eV/Å. Atoms tagged 0 stayed where the potentials put them, and those tagged 2 moved as one body. The undoped stacks' and crystalline oxides' values were calculated beforehand in the DFT code, with the same PAW files. A threshold shift is the vacuum step of a blank, which is the same stack with a layer of HfO₂, less this stack's. The blank's layer has as many cations as this one. What HSE06 adds to the blank is taken from a blank with eight. No cell was tested for whether bonds still join the silica to the hafnia.", "check_against_measurements": "At this dose the method failed its check. With La, Al and Y, mean shifts from the blank were 0.165 V off, where predicting no shift gives 0.166, though the three came out in the measured order. From the stack with no layer, which wasn't the check's zero, they were 0.05 V off. The measured values were interpolated or scaled from other doses, and the other elements and quantities are unchecked at this one. No measured shift was compared for Po. Measured with Y alone, in other stacks: −0.14 V for 0.1 nm of its oxide, and −0.22 V for 0.7 nm (Zheng et al., IEEE Transactions on Electron Devices, 2022).", "limits": "There is no silicon channel, gate metal or fixed charge, and the layer was put at the interface by hand. The potentials have no explicit long-range electrostatics. PET-MAD's energies favour large dipoles more than r²SCAN's do, so it probably exaggerates differences between layers. The slab's free faces can set its gap. The melt's height is fixed by an assumed volume for each oxide, which the added thickness mostly repeats.", "note": "This is one small glass. Its step scatters from glass to glass by 0.6 to 1.2 V, depending on the layer, so only the mean of many is a prediction. A state's shares are as the DFT code divides it among the atoms, and another division would give other shares.", "zero_of_the_shifts": "The blank only adds HfO₂ to HfO₂, which should shift nothing, yet its vacuum step lies 0.21 ± 0.05 V from that of the stack with no layer, for an unknown cause. So the zero of these shifts is unsure by about that much, and those from the blank were mostly more negative than the measured ones.", "threshold_shift_of_all_cells_V": {"mean": -0.517, "standard_error": 0.073, "cells": 127, "mean_from_the_stack_with_no_layer": -0.297}, "r2SCAN": {"vacuum_step_hafnia_less_silica_eV": -0.298, "slab_gap_eV": 2.509, "highest_filled_state_shares": {"O": 0.96, "Si": 0.0, "Hf": 0.04, "Y": 0.0, "Po": 0.0}, "lowest_empty_state_shares": {"O": 0.48, "Si": 0.03, "Hf": 0.01, "Y": 0.01, "Po": 0.47}, "threshold_shift_V": -1.596, "largest_force_left_eV_per_angstrom": 0.065, "dopants": {"Po": {"effective_coordination_number": 3.28, "oxygen_bond_angstrom": 2.05, "share_of_its_oxygens_on_Si": 0.57, "share_of_its_oxygens_on_Hf": 0.43}, "Y": {"effective_coordination_number": 4.52, "oxygen_bond_angstrom": 2.225, "share_of_its_oxygens_on_Si": 0.56, "share_of_its_oxygens_on_Hf": 0.67}}, "Si_O_Si_bridges": 39, "oxygens_on_one_Si": 18, "O_O_bonds": 0}, "structure_from_the_learned_potentials": {"cell_angstrom": [10.5, 10.5, 28.0], "elements": "O O O Si O Si O Si O O O Si Si O Si O Si O O Si O O O Si Si O O O Si Si O Si O Si O Si O Si O Si O O Si O Si O O O O Si O O O O O O O O O O Si O Si O Si O O O O O Si O O O O O Hf O Hf Hf Hf Hf O O O O Hf O O Hf O O Hf O O Hf O O Hf O O O Hf O O O O Hf O Hf Hf O O O Hf O Hf O Hf O Hf O O Hf O O O O O O O O O O Hf Hf O Hf O Hf O O Hf O O Y Y O Po O O O O Po O", "tags": "00010110010111000001011011011100011010101001101101001010110000110101000111112111221121212222221222112111212122122211121211122221211211212212211211111111111", "positions_angstrom": [[5.747, 2.725, 7.79], [1.735, 3.892, 5.822], [0.318, 4.396, 7.968], [6.094, 3.281, 9.285], [6.294, 5.914, 7.65], [3.693, 6.138, 14.887], [1.735, 3.83, 10.145], [0.259, 4.372, 6.341], [9.318, 0.576, 5.56], [0.554, 3.527, 12.454], [5.131, 6.697, 5.554], [9.551, 4.112, 12.002], [0.626, 4.852, 9.486], [9.954, 7.593, 14.237], [8.843, 1.992, 6.22], [10.344, 5.91, 5.937], [7.461, 5.685, 8.752], [9.013, 8.357, 6.2], [1.593, 8.544, 7.924], [6.932, 8.204, 10.58], [6.5, 4.325, 5.599], [5.568, 8.864, 9.99], [9.015, 9.737, 14.918], [5.953, 2.95, 6.201], [1.491, 7.976, 9.434], [6.836, 8.073, 12.185], [3.918, 0.04, 8.787], [8.344, 3.029, 12.036], [2.478, 1.758, 18.032], [4.207, 8.946, 9.142], [9.634, 3.344, 5.73], [9.035, 6.769, 6.402], [1.346, 0.962, 8.592], [1.911, 3.115, 11.603], [7.199, 7.298, 15.275], [6.416, 5.857, 6.021], [0.343, 8.704, 10.276], [2.049, 9.017, 6.441], [6.312, 2.257, 10.525], [10.226, 0.905, 8.623], [7.112, 6.689, 9.976], [4.352, 7.884, 7.893], [3.193, 3.701, 6.55], [1.265, 6.361, 9.498], [6.862, 2.321, 12.077], [0.735, 9.336, 5.584], [2.965, 8.358, 10.066], [6.32, 5.02, 11.846], [9.304, 1.963, 7.789], [9.585, 9.638, 10.731], [8.743, 6.346, 7.974], [9.842, 10.011, 7.896], [0.972, 1.615, 17.399], [4.4, 3.028, 5.636], [9.232, 5.251, 13.097], [3.531, 5.275, 7.031], [4.826, 4.242, 9.666], [2.18, 1.531, 11.678], [7.236, 1.981, 5.885], [2.794, 10.474, 6.549], [9.833, 9.723, 6.296], [7.792, 6.409, 5.446], [10.078, 9.194, 13.812], [9.521, 9.544, 12.325], [3.943, 6.858, 6.657], [9.798, 0.672, 10.178], [7.516, 4.09, 9.069], [9.838, 4.736, 10.493], [2.828, 7.73, 5.843], [3.059, 2.506, 7.672], [2.815, 0.906, 7.901], [8.197, 9.086, 10.117], [2.342, 0.485, 19.056], [4.179, 8.593, 16.982], [2.722, 3.22, 18.66], [2.944, 1.794, 14.389], [0.578, 5.708, 22.123], [5.932, 0.575, 18.405], [9.651, 2.705, 17.247], [0.436, 10.191, 18.534], [2.329, 8.372, 21.018], [7.576, 5.708, 22.123], [2.522, 7.229, 15.072], [3.79, 1.158, 17.252], [7.578, 6.961, 20.54], [5.87, 8.622, 18.941], [9.327, 8.372, 21.021], [4.478, 10.073, 13.3], [7.575, 4.237, 20.735], [5.824, 3.121, 21.025], [0.576, 9.487, 20.736], [9.325, 4.56, 22.55], [7.578, 0.456, 22.129], [7.575, 1.71, 20.548], [5.765, 3.389, 18.797], [0.577, 0.455, 22.13], [5.831, 9.809, 22.551], [2.327, 4.558, 22.553], [2.663, 0.313, 13.198], [4.708, 6.011, 13.602], [7.58, 9.489, 20.732], [7.594, 3.205, 17.007], [7.485, 4.727, 18.494], [7.468, 9.034, 17.0], [5.822, 1.753, 22.502], [1.11, 9.768, 13.805], [2.325, 7.001, 22.491], [4.157, 3.263, 14.297], [5.827, 7.004, 22.493], [4.076, 5.708, 22.121], [5.838, 2.079, 17.1], [4.073, 4.235, 20.733], [9.325, 9.807, 22.554], [9.328, 1.751, 22.502], [1.954, 7.596, 17.061], [6.1, 1.098, 15.362], [6.064, 7.409, 17.142], [2.324, 1.748, 22.504], [9.098, 7.949, 16.214], [5.824, 4.563, 22.547], [4.121, 9.862, 18.485], [2.783, 4.754, 14.755], [2.263, 8.625, 18.83], [2.325, 3.118, 21.028], [0.576, 6.96, 20.538], [4.077, 6.961, 20.538], [2.329, 9.806, 22.549], [5.69, 5.866, 18.467], [9.329, 7.002, 22.495], [9.296, 3.758, 18.875], [0.178, 6.636, 16.555], [0.576, 1.708, 20.546], [9.128, 0.791, 18.041], [4.6, 3.493, 16.287], [9.325, 3.12, 21.027], [4.097, 4.745, 17.953], [4.074, 1.709, 20.546], [5.83, 8.372, 21.019], [7.974, 6.382, 17.49], [4.079, 0.456, 22.129], [4.081, 9.488, 20.735], [2.577, 5.921, 17.868], [7.652, 10.032, 18.667], [0.577, 4.235, 20.736], [9.358, 8.882, 18.98], [0.495, 5.447, 14.76], [7.27, 6.337, 13.384], [10.208, 3.782, 15.772], [6.442, 10.094, 14.026], [7.14, 0.757, 12.509], [4.696, 6.08, 16.172], [5.765, 2.858, 13.162], [3.284, 3.835, 12.26], [4.485, 5.413, 11.342], [0.463, 9.126, 16.885]]}, "structure_after_r2SCAN": {"cell_angstrom": [10.5, 10.5, 28.0], "elements": "O O O Si O Si O Si O O O Si Si O Si O Si O O Si O O O Si Si O O O Si Si O Si O Si O Si O Si O Si O O Si O Si O O O O Si O O O O O O O O O O Si O Si O Si O O O O O Si O O O O O Hf O Hf Hf Hf Hf O O O O Hf O O Hf O O Hf O O Hf O O Hf O O O Hf O O O O Hf O Hf Hf O O O Hf O Hf O Hf O Hf O O Hf O O O O O O O O O O Hf Hf O Hf O Hf O O Hf O O Y Y O Po O O O O Po O", "tags": "00010110010111000001011011011100011010101001101101001010110000110101000111112111221121212222221222112111212122122211121211122221211211212212211211111111111", "positions_angstrom": [[5.747, 2.725, 7.79], [1.735, 3.892, 5.822], [0.318, 4.396, 7.968], [6.094, 3.284, 9.283], [6.294, 5.914, 7.65], [3.727, 6.237, 14.711], [1.784, 3.843, 10.075], [0.259, 4.372, 6.341], [9.318, 0.576, 5.56], [0.605, 3.479, 12.363], [5.131, 6.697, 5.554], [9.61, 4.106, 11.969], [0.656, 4.86, 9.47], [10.005, 7.672, 14.194], [8.843, 1.992, 6.22], [10.344, 5.91, 5.937], [7.461, 5.685, 8.752], [9.013, 8.357, 6.2], [1.593, 8.544, 7.924], [6.953, 8.228, 10.535], [6.5, 4.325, 5.599], [5.584, 8.88, 9.956], [9.078, 9.858, 14.823], [5.953, 2.95, 6.201], [1.508, 7.979, 9.432], [6.881, 8.114, 12.13], [3.918, 0.04, 8.787], [8.379, 3.056, 12.007], [2.567, 1.857, 17.785], [4.215, 8.954, 9.133], [9.634, 3.344, 5.73], [9.035, 6.769, 6.402], [1.346, 0.962, 8.592], [1.978, 3.121, 11.522], [7.17, 7.449, 15.086], [6.416, 5.857, 6.021], [0.362, 8.712, 10.264], [2.049, 9.017, 6.441], [6.34, 2.244, 10.493], [10.226, 0.905, 8.623], [7.098, 6.697, 9.958], [4.352, 7.884, 7.893], [3.193, 3.701, 6.55], [1.288, 6.369, 9.486], [6.907, 2.318, 12.039], [0.735, 9.336, 5.584], [2.983, 8.355, 10.062], [6.323, 5.029, 11.81], [9.304, 1.963, 7.789], [9.584, 9.633, 10.686], [8.743, 6.346, 7.974], [9.842, 10.011, 7.896], [1.059, 1.715, 17.162], [4.4, 3.028, 5.636], [9.327, 5.288, 13.026], [3.531, 5.275, 7.031], [4.838, 4.249, 9.644], [2.306, 1.546, 11.562], [7.236, 1.981, 5.885], [2.794, 10.474, 6.549], [9.833, 9.723, 6.296], [7.792, 6.409, 5.446], [10.115, 9.257, 13.736], [9.475, 9.516, 12.266], [3.943, 6.858, 6.657], [9.801, 0.675, 10.17], [7.516, 4.09, 9.069], [9.868, 4.74, 10.459], [2.828, 7.73, 5.843], [3.059, 2.506, 7.672], [2.815, 0.906, 7.901], [8.221, 9.077, 10.024], [2.434, 0.59, 18.814], [4.279, 8.735, 16.726], [2.813, 3.308, 18.432], [2.952, 1.822, 14.29], [0.678, 5.795, 21.861], [6.022, 0.708, 18.196], [9.719, 2.794, 17.006], [0.528, 10.325, 18.312], [2.429, 8.46, 20.756], [7.677, 5.796, 21.861], [2.535, 7.307, 14.892], [3.89, 1.269, 17.022], [7.678, 7.048, 20.277], [5.947, 8.742, 18.696], [9.427, 8.459, 20.759], [4.562, 10.122, 13.246], [7.675, 4.324, 20.473], [5.924, 3.208, 20.763], [0.676, 9.575, 20.473], [9.426, 4.648, 22.288], [7.678, 0.544, 21.867], [7.675, 1.798, 20.285], [5.895, 3.508, 18.586], [0.677, 0.543, 21.867], [5.932, 9.897, 22.288], [2.427, 4.646, 22.291], [2.742, 0.33, 13.104], [4.692, 6.208, 13.396], [7.68, 9.577, 20.47], [7.687, 3.358, 16.759], [7.607, 4.867, 18.271], [7.502, 9.179, 16.78], [5.922, 1.84, 22.239], [1.144, 9.82, 13.628], [2.425, 7.088, 22.229], [4.159, 3.293, 14.188], [5.927, 7.091, 22.231], [4.176, 5.796, 21.859], [5.944, 2.217, 16.91], [4.174, 4.323, 20.471], [9.425, 9.895, 22.291], [9.429, 1.838, 22.239], [2.048, 7.689, 16.897], [6.225, 1.156, 15.233], [6.106, 7.538, 16.908], [2.424, 1.836, 22.242], [9.221, 8.088, 16.208], [5.924, 4.65, 22.285], [4.218, 9.99, 18.253], [2.844, 4.84, 14.589], [2.394, 8.734, 18.604], [2.425, 3.206, 20.766], [0.677, 7.048, 20.276], [4.177, 7.048, 20.276], [2.43, 9.894, 22.286], [5.823, 5.978, 18.226], [9.429, 7.089, 22.233], [9.405, 3.86, 18.617], [0.282, 6.727, 16.484], [0.677, 1.796, 20.284], [9.223, 0.894, 17.837], [4.677, 3.612, 16.124], [9.425, 3.208, 20.765], [4.192, 4.856, 17.827], [4.174, 1.797, 20.284], [5.93, 8.46, 20.757], [8.099, 6.53, 17.258], [4.179, 0.543, 21.866], [4.182, 9.576, 20.472], [2.69, 6.026, 17.71], [7.725, 10.162, 18.451], [0.677, 4.323, 20.474], [9.438, 8.941, 18.656], [0.572, 5.59, 14.649], [7.341, 6.369, 13.299], [10.335, 3.863, 15.557], [6.533, 10.113, 13.976], [7.2, 0.765, 12.456], [4.739, 6.184, 15.977], [5.794, 2.877, 13.095], [3.323, 3.884, 12.173], [4.524, 5.462, 11.279], [0.595, 9.253, 16.663]]}, "run_times": ["melt and quench of 2 cells with the learned potential PET-MAD, 64 runs (155 atoms): 2,011 to 4,575 s each on 4 vCPUs (AMD EPYC, Intel Xeon).", "r²SCAN relaxation, 128 runs (155 atoms): 317 to 1,698 s each on 16 vCPUs (AMD EPYC, Intel Xeon).", "HSE06 single point, 4 runs (155 atoms): 602 to 861 s each on 16 vCPUs (AMD EPYC)."]}